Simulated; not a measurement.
{"material": "an amorphous solid of 80.0% TeO₂, 15.0% Li₂O, 5.0% Nb₂O₅ by moles", "nominal_atomic_percent": {"Li": 9.38, "Nb": 3.12, "O": 62.5, "Te": 25.0}, "how_its_cells_were_made": "The learned potential PET-MAD-S 1.6 cooled 6 melts of about 97 atoms (starting temperature 3300 to 3600 K) at 90 to 98 K/ps, with its pressure corrected to DFT's, to 45% of their starting temperature, and then to 300 K in a few ps. VASP, in r²SCAN+rVV10 without spin, then relaxed each glass's atoms and volume at 0 K. Springs kept the hot anions from pairing. So fast a quench leaves more disorder than a real glass has, and the composition may really crystallise or unmix.", "cells": 6, "density": {"method": "The volume that VASP's r²SCAN+rVV10 gave after the learned potential's quench.", "known_error": "It was 4% from the measured density (root mean square) in 45 oxide glasses and dense films.", "g_per_cm3": 5.03}, "thermal_conductivity": {"method": "Calculated by the harmonic theory of Allen and Feldman, in r²SCAN+rVV10 without spin, by our plane-wave PAW DFT code. That relaxed each cell's atoms again at its volume, to 0.003 eV/Å, and found its force constants by perturbation theory, at 500 eV and Γ. They were interpolated to 4×4×4 wavevectors, with the long-ranged forces of the Born charges. A mode's diffusivity sums its couplings to the others by the heat flux, and we gave that sum's delta function a Gaussian's standard deviation of 0.96 to 1 meV, which is four spacings of the lower half of the modes. The modes have Bose–Einstein statistics, and the structure is frozen at every temperature. Anharmonicity, the long free paths of sound waves, any electrons' heat and a film's interfaces are left out.", "known_error": "It usually reads low, and it failed its check on films. For about 55 bulk oxide glasses at room temperature, it gave a median 0.8 of the measured value, and 0.65 to 1.1 for eight in ten. About a quarter of those were measured as diffusivities, which we multiplied by our own heat capacities. For 19 oxide and nitride films the median was 0.8 too, but that range was 0.5 to 1.6, and it predicted the changes between one laboratory's films no better than assuming none. In–Zn and In–Ga–Zn oxides read 0.45 to 0.75, and no oxide of Hf or Zr could be checked. Other temperatures are nearly unchecked, and the cold values can be much lower still, as Si₃N₄'s was at 100 K.", "numerical_tests": "In tests on three to fourteen oxide cells each, other k-points, a higher cutoff or HSE06 moved the value at 300 K by under 2%. Twice the atoms moved Al₂O₃'s by 2%, and SiO₂'s by −1 ± 8%. VASP's force constants, with our own sum, agreed within 3% in two cells.", "cautions": ["Some of these results are doubtful; see the notes after them."], "at_300_k_w_per_m_k": 0.548, "its_standard_error_over_the_cells": 0.008, "by_cell_at_300_k_w_per_m_k": {"1": 0.547, "2": 0.547, "3": 0.523, "4": 0.572, "5": 0.529, "6": 0.569}, "thermal_diffusivity_at_300_k_mm2_per_s": 0.257, "by_temperature_w_per_m_k": {"100 K": 0.304, "150 K": 0.398, "200 K": 0.465, "250 K": 0.513, "300 K": 0.548, "400 K": 0.592, "500 K": 0.616, "600 K": 0.631}, "notes_on_the_results": {"cautions": ["In cells 4 and 5, some interpolated modes away from Γ are imaginary, and are left out."]}}, "minimum_thermal_conductivity": {"method": "Cahill and Pohl's formula, for comparison, with the speeds of sound from Voigt's averages of VASP's r²SCAN+rVV10 elastic constants. For those a learned potential proposed how the ions follow a strain.", "known_error": "For about 75 oxides and nitrides, the value at 300 K was a median 1.0 times the measured one, and 0.7 to 1.6 for eight in ten. Such cells' Young's moduli average about a fifth under the measured ones, so the speeds are probably a tenth low.", "longitudinal_and_transverse_speeds_km_per_s": [3.33, 1.92], "at_300_k_w_per_m_k": 0.62, "at_high_temperature_w_per_m_k": 0.65}, "thermodynamics": {"method": "Our harmonic sums over the same r²SCAN+rVV10 modes of our DFT code, at constant volume.", "known_error": "They weren't checked against measurements. They leave out anharmonicity, expansion, the glass transition and the configurational entropy.", "heat_capacity_j_per_g_k": {"100 K": 0.199, "150 K": 0.282, "200 K": 0.344, "250 K": 0.39, "300 K": 0.424, "400 K": 0.468, "500 K": 0.493, "600 K": 0.508}, "vibrational_entropy_at_300_k_j_per_k_and_mole_of_atoms": 22.9, "zero_point_energy_mev_per_atom": 63.8}, "vibrations": {"method": "Our sums over the same harmonic r²SCAN+rVV10 modes and Allen–Feldman diffusivities of our DFT code, with the cells pooled. A participation ratio is 1 where all atoms share a mode's energy equally.", "known_error": "They weren't checked against measurements. In four cells of various glasses, VASP's wavenumbers agreed within about 5 cm⁻¹ (root mean square). So small a cell describes the lowest band poorly, and overstates a localised mode's participation ratio.", "columns": ["per cent of the modes", "their mean diffusivity in mm²/s", "per cent of the conductivity at 300 K", "their mean participation ratio at Γ", "per cent of the infrared intensity at Γ, by the Born charges of every cell"], "by_wavenumber_per_cm": {"0 to 50": [4.3, 0.547, 11.9, 0.26, 0.5], "50 to 100": [10.4, 0.341, 17.7, 0.27, 1.8], "100 to 150": [9.3, 0.258, 11.6, 0.34, 3.5], "150 to 200": [9.1, 0.238, 10.2, 0.39, 3.8], "200 to 250": [9.0, 0.228, 9.4, 0.37, 7.4], "250 to 300": [8.4, 0.259, 9.5, 0.36, 8.9], "300 to 350": [7.4, 0.247, 7.6, 0.35, 8.5], "350 to 400": [6.6, 0.209, 5.3, 0.28, 7.0], "400 to 450": [5.6, 0.158, 3.2, 0.19, 5.5], "450 to 500": [4.8, 0.133, 2.1, 0.14, 6.4], "500 to 550": [4.0, 0.154, 1.9, 0.12, 8.9], "550 to 600": [3.5, 0.208, 2.0, 0.14, 10.0], "600 to 650": [4.0, 0.24, 2.4, 0.16, 9.8], "650 to 700": [3.7, 0.266, 2.2, 0.19, 7.7], "700 to 750": [3.3, 0.243, 1.6, 0.16, 4.2], "750 to 800": [3.5, 0.166, 1.0, 0.13, 3.3], "800 to 850": [2.1, 0.093, 0.3, 0.06, 1.9], "850 to 900": [0.7, 0.028, 0.0, 0.03, 0.7], "900 to 950": [0.3, 0.012, 0.0, 0.03, 0.2]}}, "dielectric_response": {"method": "Perturbation theory in r²SCAN+rVV10 by our DFT code, on a shifted 2×2×2 mesh, with the ions' part from the harmonic modes at Γ. One soft mode can dominate that part in a cell, so these are medians over every cell.", "known_error": "These weren't themselves checked against measurements. In 356 oxide cells both constants were a median 2% above those of a method in VASP, whose static constant erred by about 25% against measured oxides. That one was 1.6 to 1.8 times too high for five of nine films with much La or Zr, and only 0.4 to 0.6 of the four highest measured constants, those of Nb₂O₅, SrTa₂O₆, LaLuO₃ and a bismuth borate.", "electronic_dielectric_constant": 4.23, "static_dielectric_constant": 22.4, "mean_born_charges_e": {"Li": 1.17, "Nb": 5.78, "O": -2.12, "Te": 4.15}}, "run_times": ["r²SCAN+rVV10 relaxation, perturbation theory with a field and Allen–Feldman sums in our DFT code, 6 runs (96 to 99 atoms): 492 to 759 s each on 16 vCPUs (AMD EPYC)."]}